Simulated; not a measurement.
{"formula": "C5H18Cl3N5O3RuS", "space_group": "P2_1", "property": "effective masses", "method": {"name": "r²SCAN+rVV10 without spin–orbit coupling or phonons, as the bare bands' conductivity masses, averaged over each edge's carriers at 300 K", "program": "The DFT code and BoltzTraP2 26.3.1"}, "notes": ["A carrier's mass is the harmonic mean over directions.", "The distance to the next band is the least at one k-point, among the states within 0.1 eV of the edge.", "A density-of-states mass gives the effective density of states at 300 K, and can lie under the conductivity mass where a band isn't parabolic.", "Values are capped at 50 mₑ. A heavier mass is only rough, and the interpolation's noise can make it far too light.", "Coordinates of k are in the reciprocal axes of the conventional cell.", "The remaining notes are on the crystal's structure and ground state.", "In a crystal of molecules, the gap in r²SCAN+rVV10 was typically 35 to 45% narrower than by G₀W₀ in our tests."], "structure": {"cell": {"a": 7.039, "b": 10.532, "c": 9.916, "beta": 91.88}, "sites": [["Ru", "2a", 0.2154, -0.0004, 0.3117], ["C", "2a", 0.2953, 0.9359, 0.0203], ["C", "2a", 0.3832, 0.9341, 0.8979], ["C", "2a", 0.3887, 0.5813, 0.0078], ["C", "2a", 0.4536, 0.5063, 0.1146], ["C", "2a", 0.4856, 0.577, 0.889], ["O", "2a", 0.1089, 0.4242, 0.4955], ["O", "2a", 0.1205, 0.0721, 0.6094], ["O", "2a", 0.3793, 0.2558, 0.7431], ["N", "2a", 0.0336, 0.5322, 0.8086], ["N", "2a", 0.193, 0.8003, 0.2844], ["N", "2a", 0.2534, 0.2002, 0.3199], ["N", "2a", 0.3605, 0.0039, 0.1268], ["N", "2a", 0.4815, 0.9666, 0.4128], ["H", "2a", -0.0006, 0.5898, 0.8876], ["H", "2a", 0.0906, 0.7712, 0.2156], ["H", "2a", 0.1309, 0.581, 0.7546], ["H", "2a", 0.0959, 0.4522, 0.8482], ["H", "2a", 0.1603, 0.2468, 0.3791], ["H", "2a", 0.1667, 0.8809, 0.0324], ["H", "2a", 0.1683, 0.7555, 0.3736], ["H", "2a", 0.3212, 0.7662, 0.2549], ["H", "2a", 0.2636, 0.6404, 0.0159], ["H", "2a", 0.3105, 0.2553, 0.8275], ["H", "2a", 0.3869, 0.2266, 0.3529], ["H", "2a", 0.2323, 0.2375, 0.2251], ["H", "2a", 0.3096, 0.195, 0.6872], ["H", "2a", 0.3251, 0.8778, 0.8147], ["H", "2a", 0.4395, 0.4044, 0.6422], ["H", "2a", 0.4372, 0.6331, 0.8028], ["H", "2a", 0.4629, 0.923, 0.5031], ["H", "2a", 0.563, 0.0456, 0.4308], ["S", "2a", 0.0655, 0.9968, 0.4909], ["Cl", "2a", 0.1205, 0.2586, 0.9895], ["Cl", "2a", 0.2627, 0.7342, 0.6047], ["Cl", "2a", 0.3294, 0.501, 0.2605]], "relaxed_in": "r²SCAN+rVV10", "starting_structure": "a measured one from the Crystallography Open Database"}, "values": {"electron_mass_mₑ": 11, "electron_masses_by_direction_mₑ": {"at 24° from [10−1]": 4.8, "at 5° from [101]": 20, "along b": "over 50"}, "electron_density_of_states_mass_mₑ": 13, "effective_density_of_conduction_states_at_300_K_per_cm3": 1.2e+21, "conduction_bottom_at": "Γ", "distance_to_the_next_conduction_band_eV": 0.0, "hole_mass_mₑ": "over 50", "hole_masses_by_direction_mₑ": {"along b": "over 50", "at 17° from [101]": "over 50", "at 3° from [10−1]": "over 50"}, "hole_density_of_states_mass_mₑ": 24, "effective_density_of_valence_states_at_300_K_per_cm3": 2.9e+21, "valence_top_at": "zone-boundary point k = (0.5, 0, 0)", "distance_to_the_next_valence_band_eV": 0.0}, "ground_state": {"method": "r²SCAN+rVV10", "program": "dft", "energy_above_hull_meV_per_atom": 160, "magnetic_order": "none"}, "notes_on_the_results": {"notes": ["Electrons, whose edge lies at Γ: 4.84 mₑ at 24° from [10−1], 19.5 at 5° from [101] and 89 along b, with a harmonic mean of 11.2. Their density-of-states mass, with all bands and valleys, is 13.0 mₑ. At the edge's own wavevector, the next band lies 0.01 eV higher. Among the states within 0.1 eV of the edge, that vertical distance falls to zero.", "The valence band comes within 0.02 eV of its top at Γ too.", "Holes, whose edge lies at the zone-boundary point k = (0.5, 0, 0): 54 mₑ along b, 660 at 17° from [101] and 2300 at 3° from [10−1], with a harmonic mean of 150. Their band comes within 0.02 eV of that edge at Γ, where the gap counts as direct. Their density-of-states mass, with all bands and valleys, is 23.7 mₑ. At the edge's own wavevector, the next band lies 0.04 eV lower. Among the states within 0.1 eV of the edge, that vertical distance falls to zero."], "on_the_method": {"known_error": "We have no test on crystals of molecules or on bands as narrow as its electrons' and holes', whose masses depend strongly on the functional, and whose real carriers often hop as small polarons."}}, "run_times": {"this_property": ["r²SCAN+rVV10 single point with band energies, 5 runs (72 atoms, 16 k-points): from 16 s (bands at 2 k-points) to 4.2 min (bands at 320 k-points) on 16 vCPUs, summing to 7.7 min.", "BoltzTraP2, band interpolation and Boltzmann transport (72 atoms, 4 bands, 146 irreducible k-points): 3 s on 4 vCPUs (AMD EPYC).", "Together these used 2.1 vCPU-hours."]}}